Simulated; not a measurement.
{"material": "amorphous Tm₀.₇Sc₀.₃O₁.₅ on GaN", "family": "amorphous insulators on GaN and silicon carbide", "design": {"channel": "GaN", "host": "Tm", "guest": "Sc", "share": 0.3, "nitrogen": 0}, "what": "one periodic stack of partly crystallised Tm₀.₇Sc₀.₃O₁.₅ and GaN(0001), with two interfaces", "formula": "Ga120Sc12Tm28H18N120O69", "method": "Quenched from the melt with the learned potential PET-MAD, and partly relaxed in r²SCAN (our DFT code) with the channel's inner planes held. The barriers use this stack's line-up, HSE06 edges for the channel, and dielectric-dependent PBE0 edges for the vibrating glass. The channel is two mirrored halves, whose backs are capped with hydrogen and face each other across a gap.", "check_against_measurements": {"summary": "Barriers for holes were compared with 18 photoemission values from three groups, mostly of simple oxides on GaN. A change of insulator within one group's values was 0.63 eV off, against 1.03 eV for predicting no change, but among the metal oxides alone it was hardly better than predicting no change. Barriers for electrons failed the same check (1.6 eV off, no better than no change), and oxynitrides, the interface's own dipole and the other properties are unchecked.", "properties": {"barrier for holes": {"bar": "missed, with an error in a change of 0.63 eV, where 0.5 was allowed and predicting no change gives 1.03", "least_change_taken_as_resolved": "0.65 eV"}}, "failed": {"barrier for electrons": "an error in a change of 1.63 eV, against a bar of 0.50 and 1.60 for predicting no change"}}, "known_limit": "Against 12 measured cases on GaN and SiC, ten of this method's conduction edges were within about 0.8 eV, as often high as low. MgO's was about 3 eV too low, and that of an oxide of Al and Ti 1.5 eV too high. So a change in the barrier for electrons between insulators was no better than predicting none. Where our DFT code holds a lanthanide's 4f shell in the core, it uses pslibrary's PAW files with an added f projector. That projector was set by agreement with VASP, so a repeat in VASP isn't wholly independent.", "caveats": ["The learned potential treated Tm as Lu. DFT has Tm with its 4f shell in the core, so the edges leave out any 4f levels.", "By our own rule, a cell is partly crystallised if its cations' strongest Bragg peak is over half a perfect crystal's. Glassy ones have 0.15 to 0.4 of it, and some lie between.", "The hybrid's gaps of these glasses can miss those of real films by about 2 eV either way. Silica's is 9.9 eV against a measured 8.9 (Afanas'ev and Stesmans, 2000), and MgO's barriers on GaN are 2.3 eV for holes and 0.1 for electrons, against a measured 1.2 and 2.8 (Supardan and colleagues, 2019)."], "quench_ps": 13.8, "partly_crystallised": true, "strongest_bragg_peak_of_the_cations": 0.517, "barriers_ev": {"electrons": 1.281, "holes": 1.424}, "r2scan_gap_at_one_k_point_ev": 2.227, "largest_force_left_ev_angstrom": 0.053, "structure_from_learned_potential": {"lattice_angstrom": [[9.567, 5.524, 0.0], [-9.567, 5.524, 0.0], [0.0, 0.0, 44.752]], "sites_fractional": [["Ga", 0.9924, 0.4943, 0.6264], ["Ga", 0.1651, 0.8327, 0.6272], ["Ga", 0.997, 0.9987, 0.628], ["Ga", 0.1655, 0.3309, 0.6279], ["Ga", 0.3296, 0.664, 0.6255], ["Ga", 0.328, 0.1626, 0.6247], ["Ga", 0.4955, 0.4994, 0.6253], ["Ga", 0.6595, 0.8253, 0.6291], ["Ga", 0.5016, 0.0022, 0.6238], ["Ga", 0.661, 0.3352, 0.6278], ["Ga", 0.8332, 0.666, 0.6261], ["Ga", 0.8318, 0.1657, 0.6274], ["N", 0.1604, 0.6641, 0.613], ["N", 0.3305, 0.9958, 0.6117], ["N", 0.1612, 0.1635, 0.612], ["N", 0.3281, 0.4972, 0.6117], ["N", 0.4981, 0.8315, 0.6124], ["N", 0.4955, 0.3315, 0.612], ["N", 0.6653, 0.666, 0.6125], ["N", 0.8266, 0.9953, 0.6141], ["N", 0.6694, 0.1721, 0.6123], ["N", 0.8293, 0.4981, 0.612], ["N", 0.0005, 0.8344, 0.6128], ["N", 0.9984, 0.3303, 0.6131], ["Ga", 0.1656, 0.6665, 0.5691], ["Ga", 0.3325, 0.9991, 0.5683], ["Ga", 0.1654, 0.1663, 0.5689], ["Ga", 0.3322, 0.499, 0.5686], ["Ga", 0.5004, 0.8327, 0.5688], ["Ga", 0.5001, 0.3333, 0.5687], ["Ga", 0.6667, 0.6672, 0.569], ["Ga", 0.8322, 0.9991, 0.5698], ["Ga", 0.6682, 0.1686, 0.5688], ["Ga", 0.8327, 0.4996, 0.5688], ["Ga", 0.0004, 0.834, 0.5691], ["Ga", 0.0002, 0.3328, 0.5692], ["N", 0.0, 0.5, 0.5546], ["N", 0.1667, 0.8333, 0.5546], ["N", 0.0, 0.0, 0.5546], ["N", 0.1667, 0.3333, 0.5546], ["N", 0.3333, 0.6667, 0.5546], ["N", 0.3333, 0.1667, 0.5546], ["N", 0.5, 0.5, 0.5546], ["N", 0.6667, 0.8333, 0.5546], ["N", 0.5, 0.0, 0.5546], ["N", 0.6667, 0.3333, 0.5546], ["N", 0.8333, 0.6667, 0.5546], ["N", 0.8333, 0.1667, 0.5546], ["Ga", 0.0, 0.5, 0.5109], ["Ga", 0.1667, 0.8333, 0.5109], ["Ga", 0.0, 0.0, 0.5109], ["Ga", 0.1667, 0.3333, 0.5109], ["Ga", 0.3333, 0.6667, 0.5109], ["Ga", 0.3333, 0.1667, 0.5109], ["Ga", 0.5, 0.5, 0.5109], ["Ga", 0.6667, 0.8333, 0.5109], ["Ga", 0.5, 0.0, 0.5109], ["Ga", 0.6667, 0.3333, 0.5109], ["Ga", 0.8333, 0.6667, 0.5109], ["Ga", 0.8333, 0.1667, 0.5109], ["N", 0.1667, 0.6667, 0.4966], ["N", 0.3333, 1.0, 0.4966], ["N", 0.1667, 0.1667, 0.4966], ["N", 0.3333, 0.5, 0.4966], ["N", 0.5, 0.8333, 0.4966], ["N", 0.5, 0.3333, 0.4966], ["N", 0.6667, 0.6667, 0.4966], ["N", 0.8333, 1.0, 0.4966], ["N", 0.6667, 0.1667, 0.4966], ["N", 0.8333, 0.5, 0.4966], ["N", 0.0, 0.8333, 0.4966], ["N", 1.0, 0.3333, 0.4966], ["Ga", 0.1667, 0.6667, 0.4529], ["Ga", 0.3333, 1.0, 0.4529], ["Ga", 0.1667, 0.1667, 0.4529], ["Ga", 0.3333, 0.5, 0.4529], ["Ga", 0.5, 0.8333, 0.4529], ["Ga", 0.5, 0.3333, 0.4529], ["Ga", 0.6667, 0.6667, 0.4529], ["Ga", 0.8333, 1.0, 0.4529], ["Ga", 0.6667, 0.1667, 0.4529], ["Ga", 0.8333, 0.5, 0.4529], ["Ga", 0.0, 0.8333, 0.4529], ["Ga", 1.0, 0.3333, 0.4529], ["N", 0.0, 0.5, 0.4386], ["N", 0.1667, 0.8333, 0.4386], ["N", 0.0, 0.0, 0.4386], ["N", 0.1667, 0.3333, 0.4386], ["N", 0.3333, 0.6667, 0.4386], ["N", 0.3333, 0.1667, 0.4386], ["N", 0.5, 0.5, 0.4386], ["N", 0.6667, 0.8333, 0.4386], ["N", 0.5, 0.0, 0.4386], ["N", 0.6667, 0.3333, 0.4386], ["N", 0.8333, 0.6667, 0.4386], ["N", 0.8333, 0.1667, 0.4386], ["Ga", 0.0, 0.5, 0.3948], ["Ga", 0.1667, 0.8333, 0.3948], ["Ga", 0.0, 0.0, 0.3948], ["Ga", 0.1667, 0.3333, 0.3948], ["Ga", 0.3333, 0.6667, 0.3948], ["Ga", 0.3333, 0.1667, 0.3948], ["Ga", 0.5, 0.5, 0.3948], ["Ga", 0.6667, 0.8333, 0.3948], ["Ga", 0.5, 0.0, 0.3948], ["Ga", 0.6667, 0.3333, 0.3948], ["Ga", 0.8333, 0.6667, 0.3948], ["Ga", 0.8333, 0.1667, 0.3948], ["N", 0.1667, 0.6667, 0.3805], ["N", 0.3333, 1.0, 0.3805], ["N", 0.1667, 0.1667, 0.3805], ["N", 0.3333, 0.5, 0.3805], ["N", 0.5, 0.8333, 0.3805], ["N", 0.5, 0.3333, 0.3805], ["N", 0.6667, 0.6667, 0.3805], ["N", 0.8333, 1.0, 0.3805], ["N", 0.6667, 0.1667, 0.3805], ["N", 0.8333, 0.5, 0.3805], ["N", 0.0, 0.8333, 0.3805], ["N", 1.0, 0.3333, 0.3805], ["H", 0.3333, 1.0, 0.3577], ["H", 0.1667, 0.1667, 0.3577], ["H", 0.3333, 0.5, 0.3577], ["H", 0.5, 0.8333, 0.3577], ["H", 0.6667, 0.6667, 0.3577], ["H", 0.6667, 0.1667, 0.3577], ["H", 0.8333, 0.5, 0.3577], ["H", 0.0, 0.8333, 0.3577], ["H", 1.0, 0.3333, 0.3577], ["Ga", 0.9963, 0.5002, 0.0005], ["Ga", 0.1753, 0.8403, 0.0015], ["Ga", 0.003, 0.0034, 0.9976], ["Ga", 0.1636, 0.3342, 0.0002], ["Ga", 0.329, 0.6631, 0.9988], ["Ga", 0.3346, 0.1762, 0.9988], ["Ga", 0.5058, 0.5055, 0.9981], ["Ga", 0.6705, 0.835, 0.9985], ["Ga", 0.5032, 0.0055, 0.0089], ["Ga", 0.6605, 0.331, 0.0017], ["Ga", 0.8385, 0.6723, 0.9995], ["Ga", 0.8366, 0.172, 0.0032], ["N", 0.1665, 0.6685, 0.0144], ["N", 0.3384, 0.0109, 0.0155], ["N", 0.165, 0.1679, 0.0141], ["N", 0.3365, 0.502, 0.0131], ["N", 0.4992, 0.8335, 0.0128], ["N", 0.499, 0.3388, 0.0151], ["N", 0.67, 0.6708, 0.0141], ["N", 0.8358, 0.0012, 0.014], ["N", 0.6687, 0.1698, 0.0173], ["N", 0.8292, 0.5011, 0.0142], ["N", 0.0066, 0.8395, 0.014], ["N", 0.0014, 0.3381, 0.0163], ["Ga", 0.1665, 0.6664, 0.0579], ["Ga", 0.3321, 0.0019, 0.0592], ["Ga", 0.1659, 0.1664, 0.0575], ["Ga", 0.3342, 0.4997, 0.0572], ["Ga", 0.5001, 0.8309, 0.0583], ["Ga", 0.4993, 0.3342, 0.058], ["Ga", 0.667, 0.6664, 0.0575], ["Ga", 0.8343, 0.9994, 0.0576], ["Ga", 0.6687, 0.1689, 0.0602], ["Ga", 0.8331, 0.5007, 0.0578], ["Ga", 0.0003, 0.8345, 0.0576], ["Ga", 0.0011, 0.3345, 0.0588], ["N", 0.0, 0.5, 0.0723], ["N", 0.1667, 0.8333, 0.0723], ["N", 0.0, 0.0, 0.0723], ["N", 0.1667, 0.3333, 0.0723], ["N", 0.3333, 0.6667, 0.0723], ["N", 0.3333, 0.1667, 0.0723], ["N", 0.5, 0.5, 0.0723], ["N", 0.6667, 0.8333, 0.0723], ["N", 0.5, 0.0, 0.0723], ["N", 0.6667, 0.3333, 0.0723], ["N", 0.8333, 0.6667, 0.0723], ["N", 0.8333, 0.1667, 0.0723], ["Ga", 0.0, 0.5, 0.1161], ["Ga", 0.1667, 0.8333, 0.1161], ["Ga", 0.0, 0.0, 0.1161], ["Ga", 0.1667, 0.3333, 0.1161], ["Ga", 0.3333, 0.6667, 0.1161], ["Ga", 0.3333, 0.1667, 0.1161], ["Ga", 0.5, 0.5, 0.1161], ["Ga", 0.6667, 0.8333, 0.1161], ["Ga", 0.5, 0.0, 0.1161], ["Ga", 0.6667, 0.3333, 0.1161], ["Ga", 0.8333, 0.6667, 0.1161], ["Ga", 0.8333, 0.1667, 0.1161], ["N", 0.1667, 0.6667, 0.1304], ["N", 0.3333, 1.0, 0.1304], ["N", 0.1667, 0.1667, 0.1304], ["N", 0.3333, 0.5, 0.1304], ["N", 0.5, 0.8333, 0.1304], ["N", 0.5, 0.3333, 0.1304], ["N", 0.6667, 0.6667, 0.1304], ["N", 0.8333, 1.0, 0.1304], ["N", 0.6667, 0.1667, 0.1304], ["N", 0.8333, 0.5, 0.1304], ["N", 0.0, 0.8333, 0.1304], ["N", 1.0, 0.3333, 0.1304], ["Ga", 0.1667, 0.6667, 0.1741], ["Ga", 0.3333, 1.0, 0.1741], ["Ga", 0.1667, 0.1667, 0.1741], ["Ga", 0.3333, 0.5, 0.1741], ["Ga", 0.5, 0.8333, 0.1741], ["Ga", 0.5, 0.3333, 0.1741], ["Ga", 0.6667, 0.6667, 0.1741], ["Ga", 0.8333, 1.0, 0.1741], ["Ga", 0.6667, 0.1667, 0.1741], ["Ga", 0.8333, 0.5, 0.1741], ["Ga", 0.0, 0.8333, 0.1741], ["Ga", 1.0, 0.3333, 0.1741], ["N", 0.0, 0.5, 0.1884], ["N", 0.1667, 0.8333, 0.1884], ["N", 0.0, 0.0, 0.1884], ["N", 0.1667, 0.3333, 0.1884], ["N", 0.3333, 0.6667, 0.1884], ["N", 0.3333, 0.1667, 0.1884], ["N", 0.5, 0.5, 0.1884], ["N", 0.6667, 0.8333, 0.1884], ["N", 0.5, 0.0, 0.1884], ["N", 0.6667, 0.3333, 0.1884], ["N", 0.8333, 0.6667, 0.1884], ["N", 0.8333, 0.1667, 0.1884], ["Ga", 0.0, 0.5, 0.2321], ["Ga", 0.1667, 0.8333, 0.2321], ["Ga", 0.0, 0.0, 0.2321], ["Ga", 0.1667, 0.3333, 0.2321], ["Ga", 0.3333, 0.6667, 0.2321], ["Ga", 0.3333, 0.1667, 0.2321], ["Ga", 0.5, 0.5, 0.2321], ["Ga", 0.6667, 0.8333, 0.2321], ["Ga", 0.5, 0.0, 0.2321], ["Ga", 0.6667, 0.3333, 0.2321], ["Ga", 0.8333, 0.6667, 0.2321], ["Ga", 0.8333, 0.1667, 0.2321], ["N", 0.1667, 0.6667, 0.2464], ["N", 0.3333, 1.0, 0.2464], ["N", 0.1667, 0.1667, 0.2464], ["N", 0.3333, 0.5, 0.2464], ["N", 0.5, 0.8333, 0.2464], ["N", 0.5, 0.3333, 0.2464], ["N", 0.6667, 0.6667, 0.2464], ["N", 0.8333, 1.0, 0.2464], ["N", 0.6667, 0.1667, 0.2464], ["N", 0.8333, 0.5, 0.2464], ["N", 0.0, 0.8333, 0.2464], ["N", 1.0, 0.3333, 0.2464], ["H", 0.3333, 1.0, 0.2692], ["H", 0.1667, 0.1667, 0.2692], ["H", 0.3333, 0.5, 0.2692], ["H", 0.5, 0.8333, 0.2692], ["H", 0.6667, 0.6667, 0.2692], ["H", 0.6667, 0.1667, 0.2692], ["H", 0.8333, 0.5, 0.2692], ["H", 0.0, 0.8333, 0.2692], ["H", 1.0, 0.3333, 0.2692], ["O", 0.0075, 0.0105, 0.9553], ["Tm", 0.0097, 0.1604, 0.6974], ["O", 0.2276, 0.8813, 0.9617], ["O", 0.2056, 0.931, 0.7797], ["O", 0.9697, 0.4225, 0.9036], ["O", 0.1625, 0.728, 0.9087], ["O", 0.6313, 0.1304, 0.7883], ["Tm", 0.769, 0.8801, 0.8161], ["Sc", 0.0764, 0.5115, 0.8195], ["O", 0.3227, 0.1466, 0.6653], ["Tm", 0.9489, 0.9578, 0.8796], ["Tm", 0.0431, 0.1832, 0.8177], ["Tm", 0.1677, 0.4042, 0.7545], ["O", 0.1377, 0.3347, 0.96], ["O", 0.735, 0.8689, 0.8996], ["O", 0.2455, 0.4359, 0.9072], ["O", 0.6586, 0.1597, 0.7283], ["O", 0.4884, 0.5057, 0.6662], ["O", 0.3939, 0.1685, 0.7228], ["O", 0.4542, 0.8625, 0.7183], ["O", 0.8991, 0.7501, 0.8978], ["Sc", 0.8332, 0.8774, 0.7518], ["O", 0.9922, 0.3331, 0.7904], ["Tm", 0.3626, 0.0129, 0.6902], ["O", 0.4394, 0.894, 0.8905], ["O", 0.0278, 0.6292, 0.7884], ["O", 0.4823, 0.498, 0.7215], ["Tm", 0.1914, 0.2229, 0.9273], ["Tm", 0.566, 0.937, 0.7587], ["O", 0.0808, 0.3546, 0.8468], ["Tm", 0.4455, 0.6524, 0.6994], ["O", 0.9783, 0.4836, 0.9602], ["Tm", 0.0571, 0.8469, 0.9335], ["O", 0.6795, 0.8361, 0.9576], ["O", 0.9891, 0.9543, 0.834], ["O", 0.8633, 0.7697, 0.788], ["O", 0.3347, 0.2109, 0.959], ["Tm", 0.3262, 0.1309, 0.8693], ["Tm", 0.2207, 0.1157, 0.754], ["Sc", 0.687, 0.2968, 0.8183], ["Sc", 0.6382, 0.9504, 0.8757], ["O", 0.1728, 0.8347, 0.6708], ["O", 0.8316, 0.1638, 0.6704], ["O", 0.3976, 0.8542, 0.7892], ["O", 0.1695, 0.3114, 0.6688], ["O", 0.7658, 0.9968, 0.731], ["O", 0.1508, 0.0161, 0.9001], ["Tm", 0.8353, 0.1908, 0.7613], ["Tm", 0.9858, 0.8287, 0.6959], ["O", 0.2487, 0.2375, 0.8437], ["O", 0.2802, 0.6306, 0.8461], ["Tm", 0.8553, 0.6006, 0.7596], ["O", 0.2445, 0.5904, 0.7271], ["O", 0.3139, 0.654, 0.6662], ["O", 0.0511, 0.6672, 0.8476], ["Tm", 0.9019, 0.5548, 0.8833], ["Tm", 0.6518, 0.988, 0.691], ["Sc", 0.2514, 0.7751, 0.8662], ["Tm", 0.6698, 0.5399, 0.6944], ["O", 0.8335, 0.0676, 0.8492], ["O", 0.0215, 0.9845, 0.7308], ["O", 0.6176, 0.2759, 0.9625], ["O", 0.6166, 0.7964, 0.779], ["Tm", 0.796, 0.324, 0.936], ["O", 0.2405, 0.5723, 0.7881], ["O", 0.58, 0.8228, 0.8401], ["Tm", 0.2899, 0.4463, 0.8625], ["O", 0.1931, 0.2607, 0.7258], ["O", 0.8689, 0.7071, 0.9591], ["O", 0.7146, 0.459, 0.9133], ["O", 0.521, 0.0302, 0.6645], ["O", 0.737, 0.136, 0.9033], ["Tm", 0.2111, 0.7256, 0.7614], ["O", 0.2131, 0.2644, 0.7854], ["O", 0.8415, 0.6732, 0.6669], ["O", 0.3112, 0.6569, 0.9574], ["Sc", 0.433, 0.6883, 0.8108], ["O", 0.417, 0.1981, 0.78], ["Tm", 0.3483, 0.318, 0.6923], ["O", 0.7398, 0.4362, 0.7262], ["Sc", 0.5803, 0.2701, 0.7496], ["O", 0.837, 0.3801, 0.8487], ["O", 0.8119, 0.1736, 0.9635], ["O", 0.6615, 0.3582, 0.6688], ["Sc", 0.393, 0.0277, 0.804], ["O", 0.4417, 0.5138, 0.824], ["Sc", 0.3939, 0.3251, 0.8102], ["Tm", 0.827, 0.0331, 0.9359], ["O", 0.988, 0.9929, 0.6692], ["O", 0.0596, 0.7088, 0.7267], ["Sc", 0.9092, 0.2532, 0.8756], ["O", 0.6269, 0.8069, 0.671], ["O", 0.9776, 0.4792, 0.6679], ["O", 0.6984, 0.4169, 0.7851], ["O", 0.9926, 0.1491, 0.902], ["Sc", 0.5185, 0.3475, 0.9359], ["Tm", 0.3483, 0.8319, 0.9336], ["Tm", 0.8088, 0.33, 0.6946], ["O", 0.4934, 0.2169, 0.8352], ["Sc", 0.1411, 0.4896, 0.9351], ["O", 0.5448, 0.5187, 0.9571], ["Tm", 0.1437, 0.6351, 0.6909], ["Tm", 0.0543, 0.8168, 0.8143], ["O", 0.2686, 0.9392, 0.8408], ["Tm", 0.7112, 0.6831, 0.9298], ["O", 0.391, 0.2915, 0.9006], ["O", 0.8816, 0.0457, 0.785], ["O", 0.9697, 0.3107, 0.7265], ["O", 0.7998, 0.7149, 0.726]]}, "structure_after_r2scan": {"lattice_angstrom": [[9.567, 5.524, 0.0], [-9.567, 5.524, 0.0], [0.0, 0.0, 44.752]], "sites_fractional": [["Ga", 0.9926, 0.4929, 0.626], ["Ga", 0.1662, 0.8316, 0.6272], ["Ga", 0.9974, 0.9973, 0.6279], ["Ga", 0.1663, 0.3291, 0.628], ["Ga", 0.3301, 0.6626, 0.6253], ["Ga", 0.3288, 0.1608, 0.6248], ["Ga", 0.4961, 0.4979, 0.6254], ["Ga", 0.6599, 0.8233, 0.6288], ["Ga", 0.5024, 0.0009, 0.6236], ["Ga", 0.6616, 0.334, 0.6278], ["Ga", 0.8336, 0.6647, 0.6259], ["Ga", 0.8327, 0.1643, 0.6272], ["N", 0.161, 0.663, 0.6129], ["N", 0.3315, 0.9945, 0.6116], ["N", 0.1622, 0.162, 0.612], ["N", 0.3287, 0.4959, 0.6117], ["N", 0.4987, 0.8301, 0.6123], ["N", 0.4958, 0.3301, 0.612], ["N", 0.6657, 0.6644, 0.6124], ["N", 0.827, 0.9939, 0.614], ["N", 0.6702, 0.1711, 0.6124], ["N", 0.8297, 0.4969, 0.6119], ["N", 0.0014, 0.8331, 0.6128], ["N", 0.9994, 0.3291, 0.613], ["Ga", 0.1657, 0.6665, 0.5691], ["Ga", 0.3325, 0.9989, 0.5684], ["Ga", 0.1656, 0.1662, 0.569], ["Ga", 0.3322, 0.4988, 0.5687], ["Ga", 0.5005, 0.8326, 0.5688], ["Ga", 0.5001, 0.3332, 0.5688], ["Ga", 0.6667, 0.667, 0.569], ["Ga", 0.8322, 0.9989, 0.5698], ["Ga", 0.6683, 0.1687, 0.5689], ["Ga", 0.8326, 0.4995, 0.5688], ["Ga", 0.0006, 0.8339, 0.5692], ["Ga", 0.0004, 0.3326, 0.5693], ["N", 0.0, 0.5, 0.5546], ["N", 0.1667, 0.8333, 0.5546], ["N", 0.0, 0.0, 0.5546], ["N", 0.1667, 0.3333, 0.5546], ["N", 0.3333, 0.6667, 0.5546], ["N", 0.3333, 0.1667, 0.5546], ["N", 0.5, 0.5, 0.5546], ["N", 0.6667, 0.8333, 0.5546], ["N", 0.5, 0.0, 0.5546], ["N", 0.6667, 0.3333, 0.5546], ["N", 0.8333, 0.6667, 0.5546], ["N", 0.8333, 0.1667, 0.5546], ["Ga", 0.0, 0.5, 0.5109], ["Ga", 0.1667, 0.8333, 0.5109], ["Ga", 0.0, 0.0, 0.5109], ["Ga", 0.1667, 0.3333, 0.5109], ["Ga", 0.3333, 0.6667, 0.5109], ["Ga", 0.3333, 0.1667, 0.5109], ["Ga", 0.5, 0.5, 0.5109], ["Ga", 0.6667, 0.8333, 0.5109], ["Ga", 0.5, 0.0, 0.5109], ["Ga", 0.6667, 0.3333, 0.5109], ["Ga", 0.8333, 0.6667, 0.5109], ["Ga", 0.8333, 0.1667, 0.5109], ["N", 0.1667, 0.6667, 0.4966], ["N", 0.3333, 1.0, 0.4966], ["N", 0.1667, 0.1667, 0.4966], ["N", 0.3333, 0.5, 0.4966], ["N", 0.5, 0.8333, 0.4966], ["N", 0.5, 0.3333, 0.4966], ["N", 0.6667, 0.6667, 0.4966], ["N", 0.8333, 1.0, 0.4966], ["N", 0.6667, 0.1667, 0.4966], ["N", 0.8333, 0.5, 0.4966], ["N", 0.0, 0.8333, 0.4966], ["N", 1.0, 0.3333, 0.4966], ["Ga", 0.1667, 0.6667, 0.4529], ["Ga", 0.3333, 1.0, 0.4529], ["Ga", 0.1667, 0.1667, 0.4529], ["Ga", 0.3333, 0.5, 0.4529], ["Ga", 0.5, 0.8333, 0.4529], ["Ga", 0.5, 0.3333, 0.4529], ["Ga", 0.6667, 0.6667, 0.4529], ["Ga", 0.8333, 1.0, 0.4529], ["Ga", 0.6667, 0.1667, 0.4529], ["Ga", 0.8333, 0.5, 0.4529], ["Ga", 0.0, 0.8333, 0.4529], ["Ga", 1.0, 0.3333, 0.4529], ["N", 0.0, 0.5, 0.4386], ["N", 0.1667, 0.8333, 0.4386], ["N", 0.0, 0.0, 0.4386], ["N", 0.1667, 0.3333, 0.4386], ["N", 0.3333, 0.6667, 0.4386], ["N", 0.3333, 0.1667, 0.4386], ["N", 0.5, 0.5, 0.4386], ["N", 0.6667, 0.8333, 0.4386], ["N", 0.5, 0.0, 0.4386], ["N", 0.6667, 0.3333, 0.4386], ["N", 0.8333, 0.6667, 0.4386], ["N", 0.8333, 0.1667, 0.4386], ["Ga", 0.0, 0.5, 0.3948], ["Ga", 0.1667, 0.8333, 0.3948], ["Ga", 0.0, 0.0, 0.3948], ["Ga", 0.1667, 0.3333, 0.3948], ["Ga", 0.3333, 0.6667, 0.3948], ["Ga", 0.3333, 0.1667, 0.3948], ["Ga", 0.5, 0.5, 0.3948], ["Ga", 0.6667, 0.8333, 0.3948], ["Ga", 0.5, 0.0, 0.3948], ["Ga", 0.6667, 0.3333, 0.3948], ["Ga", 0.8333, 0.6667, 0.3948], ["Ga", 0.8333, 0.1667, 0.3948], ["N", 0.1667, 0.6667, 0.3805], ["N", 0.3333, 1.0, 0.3805], ["N", 0.1667, 0.1667, 0.3805], ["N", 0.3333, 0.5, 0.3805], ["N", 0.5, 0.8333, 0.3805], ["N", 0.5, 0.3333, 0.3805], ["N", 0.6667, 0.6667, 0.3805], ["N", 0.8333, 1.0, 0.3805], ["N", 0.6667, 0.1667, 0.3805], ["N", 0.8333, 0.5, 0.3805], ["N", 0.0, 0.8333, 0.3805], ["N", 1.0, 0.3333, 0.3805], ["H", 0.3333, 1.0, 0.3577], ["H", 0.1667, 0.1667, 0.3577], ["H", 0.3333, 0.5, 0.3577], ["H", 0.5, 0.8333, 0.3577], ["H", 0.6667, 0.6667, 0.3577], ["H", 0.6667, 0.1667, 0.3577], ["H", 0.8333, 0.5, 0.3577], ["H", 0.0, 0.8333, 0.3577], ["H", 1.0, 0.3333, 0.3577], ["Ga", 0.9967, 0.4993, 0.0003], ["Ga", 0.1772, 0.8401, 0.0016], ["Ga", 0.0049, 0.0033, 0.9976], ["Ga", 0.1641, 0.3337, 1.0], ["Ga", 0.3296, 0.6622, 0.9989], ["Ga", 0.3361, 0.1763, 0.9986], ["Ga", 0.5073, 0.5055, 0.998], ["Ga", 0.6716, 0.8345, 0.9984], ["Ga", 0.5044, 0.0065, 0.0087], ["Ga", 0.6618, 0.3313, 0.0018], ["Ga", 0.8401, 0.6723, 0.9994], ["Ga", 0.8369, 0.1715, 0.0031], ["N", 0.1673, 0.6677, 0.0143], ["N", 0.3393, 0.011, 0.0155], ["N", 0.1667, 0.1681, 0.014], ["N", 0.3375, 0.5013, 0.0131], ["N", 0.5002, 0.8338, 0.0126], ["N", 0.5001, 0.3389, 0.015], ["N", 0.6716, 0.6707, 0.0141], ["N", 0.8372, 0.0011, 0.0138], ["N", 0.67, 0.1704, 0.0173], ["N", 0.8306, 0.5013, 0.0142], ["N", 0.0083, 0.8395, 0.0139], ["N", 0.002, 0.3375, 0.0161], ["Ga", 0.1663, 0.6662, 0.0578], ["Ga", 0.3322, 0.0021, 0.0591], ["Ga", 0.166, 0.1665, 0.0574], ["Ga", 0.3342, 0.4994, 0.0571], ["Ga", 0.5002, 0.831, 0.0581], ["Ga", 0.4994, 0.3343, 0.0579], ["Ga", 0.6671, 0.6663, 0.0574], ["Ga", 0.8346, 0.9995, 0.0575], ["Ga", 0.6688, 0.169, 0.0601], ["Ga", 0.8332, 0.5007, 0.0577], ["Ga", 0.0005, 0.8346, 0.0575], ["Ga", 0.0011, 0.3345, 0.0587], ["N", 0.0, 0.5, 0.0723], ["N", 0.1667, 0.8333, 0.0723], ["N", 0.0, 0.0, 0.0723], ["N", 0.1667, 0.3333, 0.0723], ["N", 0.3333, 0.6667, 0.0723], ["N", 0.3333, 0.1667, 0.0723], ["N", 0.5, 0.5, 0.0723], ["N", 0.6667, 0.8333, 0.0723], ["N", 0.5, 0.0, 0.0723], ["N", 0.6667, 0.3333, 0.0723], ["N", 0.8333, 0.6667, 0.0723], ["N", 0.8333, 0.1667, 0.0723], ["Ga", 0.0, 0.5, 0.1161], ["Ga", 0.1667, 0.8333, 0.1161], ["Ga", 0.0, 0.0, 0.1161], ["Ga", 0.1667, 0.3333, 0.1161], ["Ga", 0.3333, 0.6667, 0.1161], ["Ga", 0.3333, 0.1667, 0.1161], ["Ga", 0.5, 0.5, 0.1161], ["Ga", 0.6667, 0.8333, 0.1161], ["Ga", 0.5, 0.0, 0.1161], ["Ga", 0.6667, 0.3333, 0.1161], ["Ga", 0.8333, 0.6667, 0.1161], ["Ga", 0.8333, 0.1667, 0.1161], ["N", 0.1667, 0.6667, 0.1304], ["N", 0.3333, 1.0, 0.1304], ["N", 0.1667, 0.1667, 0.1304], ["N", 0.3333, 0.5, 0.1304], ["N", 0.5, 0.8333, 0.1304], ["N", 0.5, 0.3333, 0.1304], ["N", 0.6667, 0.6667, 0.1304], ["N", 0.8333, 1.0, 0.1304], ["N", 0.6667, 0.1667, 0.1304], ["N", 0.8333, 0.5, 0.1304], ["N", 0.0, 0.8333, 0.1304], ["N", 1.0, 0.3333, 0.1304], ["Ga", 0.1667, 0.6667, 0.1741], ["Ga", 0.3333, 1.0, 0.1741], ["Ga", 0.1667, 0.1667, 0.1741], ["Ga", 0.3333, 0.5, 0.1741], ["Ga", 0.5, 0.8333, 0.1741], ["Ga", 0.5, 0.3333, 0.1741], ["Ga", 0.6667, 0.6667, 0.1741], ["Ga", 0.8333, 1.0, 0.1741], ["Ga", 0.6667, 0.1667, 0.1741], ["Ga", 0.8333, 0.5, 0.1741], ["Ga", 0.0, 0.8333, 0.1741], ["Ga", 1.0, 0.3333, 0.1741], ["N", 0.0, 0.5, 0.1884], ["N", 0.1667, 0.8333, 0.1884], ["N", 0.0, 0.0, 0.1884], ["N", 0.1667, 0.3333, 0.1884], ["N", 0.3333, 0.6667, 0.1884], ["N", 0.3333, 0.1667, 0.1884], ["N", 0.5, 0.5, 0.1884], ["N", 0.6667, 0.8333, 0.1884], ["N", 0.5, 0.0, 0.1884], ["N", 0.6667, 0.3333, 0.1884], ["N", 0.8333, 0.6667, 0.1884], ["N", 0.8333, 0.1667, 0.1884], ["Ga", 0.0, 0.5, 0.2321], ["Ga", 0.1667, 0.8333, 0.2321], ["Ga", 0.0, 0.0, 0.2321], ["Ga", 0.1667, 0.3333, 0.2321], ["Ga", 0.3333, 0.6667, 0.2321], ["Ga", 0.3333, 0.1667, 0.2321], ["Ga", 0.5, 0.5, 0.2321], ["Ga", 0.6667, 0.8333, 0.2321], ["Ga", 0.5, 0.0, 0.2321], ["Ga", 0.6667, 0.3333, 0.2321], ["Ga", 0.8333, 0.6667, 0.2321], ["Ga", 0.8333, 0.1667, 0.2321], ["N", 0.1667, 0.6667, 0.2464], ["N", 0.3333, 1.0, 0.2464], ["N", 0.1667, 0.1667, 0.2464], ["N", 0.3333, 0.5, 0.2464], ["N", 0.5, 0.8333, 0.2464], ["N", 0.5, 0.3333, 0.2464], ["N", 0.6667, 0.6667, 0.2464], ["N", 0.8333, 1.0, 0.2464], ["N", 0.6667, 0.1667, 0.2464], ["N", 0.8333, 0.5, 0.2464], ["N", 0.0, 0.8333, 0.2464], ["N", 1.0, 0.3333, 0.2464], ["H", 0.3333, 1.0, 0.2692], ["H", 0.1667, 0.1667, 0.2692], ["H", 0.3333, 0.5, 0.2692], ["H", 0.5, 0.8333, 0.2692], ["H", 0.6667, 0.6667, 0.2692], ["H", 0.6667, 0.1667, 0.2692], ["H", 0.8333, 0.5, 0.2692], ["H", 0.0, 0.8333, 0.2692], ["H", 1.0, 0.3333, 0.2692], ["O", 0.0108, 0.0085, 0.9552], ["Tm", 0.0095, 0.1542, 0.6979], ["O", 0.2314, 0.8781, 0.9619], ["O", 0.2116, 0.9264, 0.7795], ["O", 0.9712, 0.4187, 0.9036], ["O", 0.1654, 0.7221, 0.9088], ["O", 0.6372, 0.1292, 0.788], ["Tm", 0.7741, 0.8763, 0.8159], ["Sc", 0.0829, 0.5078, 0.8197], ["O", 0.3265, 0.1419, 0.6653], ["Tm", 0.9535, 0.956, 0.8794], ["Tm", 0.0504, 0.1799, 0.8178], ["Tm", 0.1717, 0.4013, 0.7545], ["O", 0.1355, 0.3296, 0.9599], ["O", 0.7392, 0.8664, 0.8996], ["O", 0.2442, 0.4321, 0.9073], ["O", 0.6595, 0.1529, 0.7279], ["O", 0.489, 0.5015, 0.6662], ["O", 0.3976, 0.1672, 0.7229], ["O", 0.4541, 0.8602, 0.7187], ["O", 0.904, 0.7483, 0.8977], ["Sc", 0.8384, 0.8741, 0.7519], ["O", 0.9986, 0.3295, 0.7905], ["Tm", 0.3659, 0.0077, 0.691], ["O", 0.4433, 0.8932, 0.8902], ["O", 0.0333, 0.6253, 0.7884], ["O", 0.4833, 0.4952, 0.7215], ["Tm", 0.1936, 0.2216, 0.9271], ["Tm", 0.5709, 0.9342, 0.7588], ["O", 0.0877, 0.3503, 0.847], ["Tm", 0.4455, 0.6474, 0.6991], ["O", 0.9773, 0.4793, 0.9602], ["Tm", 0.0618, 0.8456, 0.9336], ["O", 0.6825, 0.8331, 0.9576], ["O", 0.9953, 0.9524, 0.8337], ["O", 0.8693, 0.7666, 0.788], ["O", 0.3379, 0.2092, 0.9588], ["Tm", 0.3334, 0.1277, 0.8696], ["Tm", 0.2248, 0.1127, 0.7542], ["Sc", 0.694, 0.2939, 0.8183], ["Sc", 0.6432, 0.9482, 0.8756], ["O", 0.174, 0.8314, 0.6706], ["O", 0.8325, 0.1602, 0.67], ["O", 0.4043, 0.8515, 0.7895], ["O", 0.1696, 0.3057, 0.6686], ["O", 0.7736, 0.9948, 0.7305], ["O", 0.1558, 0.015, 0.9003], ["Tm", 0.8403, 0.1875, 0.7616], ["Tm", 0.9876, 0.8247, 0.6957], ["O", 0.2556, 0.2325, 0.8433], ["O", 0.2863, 0.6256, 0.8461], ["Tm", 0.86, 0.5969, 0.7597], ["O", 0.2477, 0.5864, 0.7267], ["O", 0.3146, 0.6511, 0.6658], ["O", 0.0582, 0.6637, 0.8476], ["Tm", 0.9089, 0.5538, 0.8833], ["Tm", 0.6544, 0.9835, 0.6909], ["Sc", 0.2575, 0.7706, 0.8662], ["Tm", 0.6717, 0.5364, 0.6946], ["O", 0.8382, 0.0639, 0.8493], ["O", 0.0256, 0.9807, 0.7304], ["O", 0.6202, 0.2778, 0.9626], ["O", 0.6235, 0.7935, 0.7788], ["Tm", 0.7959, 0.3192, 0.9356], ["O", 0.2468, 0.5706, 0.788], ["O", 0.5849, 0.8213, 0.84], ["Tm", 0.2969, 0.4399, 0.863], ["O", 0.1935, 0.2554, 0.7259], ["O", 0.8727, 0.706, 0.9591], ["O", 0.7168, 0.4591, 0.9131], ["O", 0.5213, 0.0235, 0.6643], ["O", 0.7408, 0.1341, 0.9029], ["Tm", 0.2177, 0.7237, 0.761], ["O", 0.2213, 0.2643, 0.7854], ["O", 0.8411, 0.6708, 0.6665], ["O", 0.3109, 0.6516, 0.9577], ["Sc", 0.4382, 0.6834, 0.8108], ["O", 0.4216, 0.1932, 0.7802], ["Tm", 0.3488, 0.3126, 0.6922], ["O", 0.7419, 0.4311, 0.7264], ["Sc", 0.584, 0.2647, 0.7498], ["O", 0.8469, 0.3794, 0.8483], ["O", 0.8064, 0.1669, 0.9634], ["O", 0.6628, 0.3554, 0.6687], ["Sc", 0.3985, 0.0239, 0.8041], ["O", 0.45, 0.5112, 0.8241], ["Sc", 0.4018, 0.3226, 0.8102], ["Tm", 0.8307, 0.0304, 0.9361], ["O", 0.9888, 0.9892, 0.6688], ["O", 0.062, 0.7052, 0.7269], ["Sc", 0.9148, 0.251, 0.8754], ["O", 0.6275, 0.8018, 0.6706], ["O", 0.9765, 0.4763, 0.6674], ["O", 0.7017, 0.4126, 0.7853], ["O", 0.9956, 0.1465, 0.902], ["Sc", 0.5211, 0.3483, 0.9358], ["Tm", 0.3518, 0.8279, 0.9337], ["Tm", 0.8102, 0.3256, 0.6947], ["O", 0.5003, 0.213, 0.8352], ["Sc", 0.141, 0.4871, 0.9351], ["O", 0.5477, 0.5183, 0.9571], ["Tm", 0.1436, 0.6299, 0.6908], ["Tm", 0.0608, 0.8134, 0.8144], ["O", 0.2746, 0.9355, 0.8408], ["Tm", 0.716, 0.6807, 0.9294], ["O", 0.3936, 0.2943, 0.8999], ["O", 0.888, 0.0426, 0.7848], ["O", 0.9716, 0.3097, 0.7263], ["O", 0.803, 0.7106, 0.726]]}, "definitions": "The barrier for holes is the channel's valence edge less the insulator's, and that for electrons is the insulator's conduction edge less the channel's. By our own rule, the glass's valence edge passes over one filled level for every 20 anions, which in oxides usually puts it 0.2 to 0.7 eV under the highest, and with nitrogen can put it further. Its conduction edge passes over up to as many empty levels that are spread over fewer than ten atoms.", "run_times": ["r²SCAN and HSE06 on the channel's crystal in our DFT code (4 atoms): 11 s on 16 vCPUs (Intel Xeon).", "melt, quench and vibrations of the glass with PET-MAD, 6 runs (100 atoms): 1,256 to 1,985 s each on 4 vCPUs (AMD EPYC, Intel Xeon).", "r²SCAN relaxation of the glass in our DFT code, 6 runs (100 atoms): 142 to 377 s each on 16 vCPUs (Intel Xeon).", "levels of the glass in our DFT code, once with HSE06 and twice with dielectric-dependent PBE0, 6 runs (100 atoms): 324 to 745 s each on 16 vCPUs (Intel Xeon).", "melt and quench of the insulator on the channel with PET-MAD, 10 runs (277 atoms): 905 to 1,553 s each on 16 vCPUs (AMD EPYC, Intel Xeon).", "r²SCAN relaxation of the stack in our DFT code, 10 runs (367 atoms): 356 to 975 s each on 16 vCPUs (Intel Xeon)."]}